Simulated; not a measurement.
{"material": "Cmcm Zr₃AlN(001) on Fddd TiSi₂(111)", "family": "joints between two conductors", "design": {"substrate": "TiSi2", "film": "Zr3AlN", "fit": 1}, "method": "One abrupt interface between two stoichiometric slabs in vacuum, at 0 K, with the film strained to the substrate. Indices are on the axes of each space group's standard setting. Each crystal was relaxed beforehand in r²SCAN+rVV10 in VASP. The learned potential PET-MAD ranked its faces and endings, and with D3 chose the arrangement, and but for magnetic metals and some other magnets set the film's thinning and inner displacements and each slab's far face, which DFT holds as they are. r²SCAN+rVV10 in our DFT code (PAW, 480 eV, dipole correction) relaxed up to 6 Å on each side of the interface, and the same atoms of each slab alone, for up to three pairs of endings. The values are those of the pair with the highest work of separation less the cost of its two cuts, which is the potential's less what the bare slabs gain in DFT.", "check_against_measurements": {"summary": "The works were compared with published values for 30 pairs. The 6 pairs of solid elements, whose values rest on estimated surface energies, were 0.27 J/m² off (root mean square), but the 24 of a metal on a carbide, nitride or boride, mostly measured as liquid drops and then raised by 28% (the median by which the solid metals' calculated surface energies exceed their liquids' measured surface tensions), were 1.3 J/m² too high on average, and their differences hardly beat predicting none (1.15 against 1.26 J/m²). The work functions of 41 faces, nearly all of elements, were 0.31 eV off, and 0.11 eV too low on average. Works between other compounds, and the distance, are unchecked. About a fifth of the library was added after this comparison: most of its magnets, ordered alloys and semimetals, every crystal of over 24 atoms, and those with Pr, Nd or a noble gas.", "properties": {"work of separation": {"bar": "missed, with an error in a change of 1.18 J/m², against a bar of 0.45 and 1.44 for predicting no change", "least_change_taken_as_resolved": "1.45 J/m²"}, "contact potential": {"bar": "missed, with an error in a change of 0.41 eV, against a bar of 0.30 and 0.82 for predicting no change", "least_change_taken_as_resolved": "0.45 eV"}}}, "warnings": ["Nothing tests how far the two crystals would react in time, or whether this interface could be grown. Other faces, endings or oxygen contents can give very different values."], "caution": "Some of these results are doubtful; see the notes after them.", "substrate": {"formula": "TiSi2", "space_group": "Fddd", "lattice_lengths_A": [4.777, 8.226, 8.508], "face": "(111)", "cells_in_the_ending": 1, "outer_planes_before_relaxing": "Si, Si at 0.9 Å, Ti at 1.3 Å, Ti at 2.2 Å (the cut goes through a plane of Si₂, and leaves it partly filled, with Si)", "on_the_relaxed_bare_face": "each element's outermost atom lies at a depth of 0.0 Å for Si and 1.0 Å for Ti", "bare_work_function_eV": 4.59}, "film": {"formula": "Zr3AlN", "space_group": "Cmcm", "lattice_lengths_A": [3.361, 11.527, 8.983], "face": "(001)", "cells_in_the_ending": 1, "outer_planes_before_relaxing": "ZrAl, Zr at 1.9 Å, N at 2.2 Å, Zr at 2.6 Å", "on_the_relaxed_bare_face": "each element's outermost atom lies at a depth of 0.0 Å for Al, 0.2 Å for Zr and 2.4 Å for N", "note": "The lattice lengths are the unstrained crystal's, and the bare levels the strained film's.", "bare_work_function_eV": 3.97}, "fit": "7 cells of Zr₃AlN(001) on 6 of TiSi₂(111), with [310] along [2-1-1], in 135.0 Å² and 249 atoms; the film is strained by +0.7% and −1.2% in the plane and +0.1% along its normal", "values": {"work_of_separation_J_per_m2": 3.05, "shortest_distance_across_A": 2.41, "contact_potential_eV": -0.62}, "standard_errors": {}, "definitions": {"work_of_separation_J_per_m2": "The energy to part the interface into two relaxed slabs, with the film still strained.", "shortest_distance_across_A": "The shortest distance between an atom of the substrate and one of the film.", "contact_potential_eV": "The film's work function less the substrate's, on the bare faces that join."}, "search": ["the learned potential PET-MAD, with D3's dispersion, relaxed 32 placings of 2 pairs of endings, and has a work of separation of 3.35 J/m² for this one", "TiSi₂ ends, before relaxing and in one cell of its face, in Si, Si at 0.9 Å, Ti at 1.3 Å, Ti at 2.2 Å (the cut goes through a plane of Si₂, and leaves it partly filled, with Si)", "Zr₃AlN ends, before relaxing and in one cell of its face, in ZrAl, Zr at 1.9 Å, N at 2.2 Å, Zr at 2.6 Å"], "other_endings": ["in the same DFT with Zr₃AlN ending in Zr, N at 0.4 Å, Zr at 0.8 Å, ZrAl at 2.6 Å, which ranks 0.30 J/m² behind: contact potential −1.05 eV and work of separation 2.76 J/m², with a bare work function of 3.54 eV for Zr₃AlN and N–Si nearest across (its joined cell's furthest atom, of Si, moved 3.33 Å; less sure, for a rearranged joined cell)"], "bonding": "shortest distance across 2.41 Å (Al–Si, the film's atom first); contacts within 1.17 times their covalent radii and 0.7 Å of both atoms' shortest: Al–Si 11.9 per nm² at 2.41–2.68 Å, Zr–Si 17.8 per nm² at 2.55–3.27 Å, Al–Ti 5.2 per nm² at 2.75–3.07 Å, Zr–Ti 3.0 per nm² at 2.92–3.16 Å", "structure": {"cell_A": [[5.956, 4.729, 0.0], [-10.671, 14.187, 0.0], [0.0, 0.0, 40.32]], "symbols": "Si Si Ti Ti Si Si Si Si Ti Ti Si Si Si Si Ti Ti Si Si Si Si Ti Ti Si Si Si Si Ti Ti Si Si Si Si Ti Ti Si Si Si Si Ti Ti Si Si Si Si Ti Ti Si Si Si Si Ti Ti Si Si Si Si Ti Ti Si Si Si Si Ti Ti Si Si Si Si Ti Ti Si Si Si Si Ti Ti Si Si Si Si Ti Ti Si Si Si Si Ti Ti Si Si Si Si Ti Ti Si Si Si Si Ti Ti Si Si Si Si Ti Ti Si Si Si Si Ti Ti Si Si Si Si Ti Ti Si Si Si Si Ti Ti Si Si Si Si Ti Ti Si Si Si Si Ti Ti Si Si Si Si Ti Ti Si Si Zr N Zr Zr Al Zr N Zr Zr Al Zr N Zr Zr Al Zr N Zr Zr Al Zr N Zr Zr Al Zr N Zr Zr Al Zr N Zr Zr Al Zr N Zr Zr Al Zr N Zr Zr Al Zr N Zr Zr Al Zr N Zr Zr Al Zr N Zr Zr Al Zr N Zr Zr Al Zr N Zr Zr Al Zr N Zr Zr Al Zr N Zr Zr Al Zr N Zr Zr Al Zr N Zr Zr Al Zr N Zr Zr Al Zr N Zr Zr Al Zr N Zr Zr Al", "substrate_atoms": 144, "positions_from_the_learned_potential_A": [[-4.72, 8.7, 6.68], [-2.22, 11.49, 7.25], [-5.85, 13.77, 7.6], [-4.68, 11.0, 8.4], [-3.43, 13.21, 9.01], [-2.27, 10.4, 9.74], [-5.9, 12.63, 10.01], [-4.74, 9.87, 10.99], [-3.48, 12.04, 11.3], [-5.87, 13.97, 12.2], [-5.85, 11.45, 12.53], [-3.47, 13.36, 13.46], [-3.54, 10.86, 13.74], [-5.91, 12.77, 14.67], [-5.89, 10.25, 14.99], [-3.52, 12.18, 15.9], [-3.49, 9.63, 16.15], [-5.82, 11.53, 17.16], [-4.75, 13.82, 17.46], [-3.47, 10.99, 18.14], [-2.27, 13.2, 18.92], [-5.76, 10.38, 19.59], [-4.84, 12.72, 19.78], [-3.38, 10.94, 20.49], [-3.52, 13.43, 6.68], [-6.98, 11.49, 7.25], [-4.65, 18.5, 7.6], [-3.48, 15.72, 8.4], [-8.19, 13.21, 9.01], [-7.03, 10.4, 9.74], [-4.7, 17.36, 10.01], [-3.54, 14.6, 10.99], [-8.24, 12.04, 11.3], [-4.67, 18.7, 12.2], [-4.65, 16.18, 12.53], [-8.23, 13.36, 13.46], [-2.34, 15.59, 13.74], [-4.71, 17.5, 14.67], [-4.69, 14.98, 14.99], [-8.27, 12.16, 15.91], [-2.26, 14.33, 16.18], [-4.72, 16.31, 17.2], [-9.53, 13.76, 17.43], [-2.49, 15.65, 18.12], [-7.1, 13.12, 18.6], [-4.75, 15.21, 19.75], [-4.7, 17.8, 20.97], [-8.06, 11.21, 20.3], [-1.16, 3.97, 6.68], [1.33, 6.76, 7.25], [-2.3, 9.04, 7.6], [-1.12, 6.27, 8.4], [0.12, 8.48, 9.01], [1.29, 5.67, 9.74], [-2.34, 7.9, 10.01], [-1.18, 5.14, 10.99], [0.07, 7.31, 11.3], [-2.32, 9.24, 12.2], [-2.3, 6.72, 12.53], [0.08, 8.63, 13.46], [0.02, 6.13, 13.74], [-2.36, 8.04, 14.67], [-2.34, 5.52, 14.99], [0.05, 7.44, 15.88], [0.06, 4.91, 16.19], [-2.3, 6.86, 17.19], [-1.19, 9.11, 17.31], [0.07, 6.25, 18.24], [1.26, 8.49, 18.69], [-2.38, 5.66, 19.58], [-1.11, 7.85, 19.52], [0.02, 5.89, 20.78], [0.04, 8.7, 6.68], [-3.42, 6.76, 7.25], [-1.1, 13.77, 7.6], [0.08, 11.0, 8.4], [-4.63, 8.48, 9.01], [-3.47, 5.67, 9.74], [-1.14, 12.63, 10.01], [0.02, 9.87, 10.99], [-4.68, 7.31, 11.3], [-1.12, 13.97, 12.2], [-1.1, 11.45, 12.53], [-4.67, 8.63, 13.46], [1.22, 10.86, 13.74], [-1.16, 12.77, 14.67], [-1.14, 10.25, 14.99], [-4.7, 7.44, 15.92], [1.29, 9.65, 16.25], [-1.06, 11.63, 17.16], [-5.9, 9.06, 17.48], [1.21, 11.03, 18.41], [-3.51, 8.53, 18.83], [-1.14, 10.36, 19.43], [-5.91, 7.86, 20.14], [0.34, 9.25, 21.13], [-8.28, 13.43, 6.68], [-5.78, 16.22, 7.25], [1.26, 4.31, 7.6], [-8.23, 15.72, 8.4], [3.68, 3.76, 9.01], [-5.83, 15.13, 9.74], [1.22, 3.17, 10.01], [-8.3, 14.6, 10.99], [-7.04, 16.77, 11.3], [1.24, 4.51, 12.2], [1.26, 1.99, 12.53], [3.64, 3.9, 13.46], [-7.09, 15.59, 13.74], [1.2, 3.32, 14.67], [-9.45, 14.98, 14.99], [-7.09, 16.91, 15.9], [-7.04, 14.36, 16.21], [1.21, 2.14, 17.19], [2.35, 4.35, 17.41], [-7.15, 15.73, 18.23], [-5.93, 17.95, 18.74], [1.07, 0.9, 19.51], [2.42, 3.14, 19.85], [-7.26, 14.72, 20.4], [3.59, 3.97, 6.68], [0.13, 2.03, 7.25], [2.46, 9.04, 7.6], [3.64, 6.27, 8.4], [-1.08, 3.76, 9.01], [0.09, 0.94, 9.74], [2.42, 7.9, 10.01], [3.57, 5.14, 10.99], [-1.13, 2.58, 11.3], [2.44, 9.24, 12.2], [2.46, 6.72, 12.53], [-1.12, 3.9, 13.46], [4.78, 6.13, 13.74], [2.4, 8.04, 14.67], [2.42, 5.52, 14.99], [-1.17, 2.71, 15.91], [4.82, 4.93, 16.24], [2.48, 6.84, 17.15], [-2.37, 4.35, 17.45], [4.7, 6.28, 18.41], [0.01, 3.8, 18.89], [2.29, 5.68, 19.55], [3.54, 7.81, 19.94], [0.22, 2.52, 21.19], [3.09, 3.95, 33.64], [4.54, 5.56, 33.41], [0.16, 2.43, 32.96], [-6.75, 16.4, 31.08], [1.7, 4.04, 31.13], [0.23, 2.43, 29.25], [4.65, 5.55, 28.86], [3.11, 3.95, 28.48], [-0.59, 4.16, 26.62], [1.63, 2.34, 26.61], [3.1, 4.0, 24.71], [4.66, 5.58, 24.32], [0.3, 2.44, 23.97], [-6.74, 16.47, 22.21], [1.72, 4.34, 22.12], [3.26, 7.33, 33.64], [-1.24, 4.21, 33.41], [0.34, 5.81, 32.96], [4.1, 5.59, 31.08], [1.88, 7.41, 31.13], [0.4, 5.8, 29.25], [-1.13, 4.2, 28.86], [3.29, 7.33, 28.48], [-0.44, 7.56, 26.62], [1.8, 5.75, 26.6], [3.27, 7.32, 24.65], [-1.12, 4.21, 24.42], [0.37, 5.87, 24.07], [4.28, 5.58, 22.0], [1.88, 7.34, 21.93], [-2.51, 5.98, 33.64], [-1.06, 7.58, 33.41], [0.51, 9.19, 32.96], [-1.68, 4.24, 31.08], [-3.9, 6.06, 31.13], [0.58, 9.18, 29.25], [-0.95, 7.58, 28.86], [-2.49, 5.98, 28.48], [-0.22, 10.91, 26.64], [1.97, 9.06, 26.6], [-2.53, 5.97, 24.77], [-0.98, 7.62, 24.38], [0.61, 9.18, 23.92], [-1.56, 4.28, 22.22], [-3.95, 6.19, 22.04], [-2.16, 12.73, 33.64], [-6.66, 9.61, 33.41], [-5.09, 11.21, 32.96], [-1.32, 10.99, 31.08], [-3.55, 12.82, 31.13], [-5.02, 11.21, 29.25], [-6.56, 9.61, 28.86], [-2.14, 12.73, 28.48], [-5.83, 12.94, 26.63], [-3.64, 11.13, 26.62], [-2.16, 12.74, 24.77], [-6.53, 9.6, 24.45], [-4.94, 11.16, 23.93], [-1.36, 11.13, 22.23], [-3.63, 13.12, 21.98], [-2.34, 9.35, 33.64], [-0.88, 10.96, 33.41], [-5.27, 7.84, 32.96], [-1.5, 7.62, 31.08], [-3.73, 9.44, 31.13], [-5.2, 7.83, 29.25], [-0.78, 10.96, 28.86], [-2.32, 9.35, 28.48], [-6.0, 9.58, 26.64], [-3.8, 7.75, 26.65], [-2.33, 9.38, 24.78], [-0.77, 10.95, 24.44], [-5.17, 7.82, 24.13], [-1.62, 7.65, 22.2], [-4.15, 9.05, 21.82], [-7.94, 11.38, 33.64], [-6.49, 12.99, 33.41], [-4.91, 14.59, 32.96], [-7.1, 9.64, 31.08], [-3.37, 16.2, 31.13], [-4.84, 14.59, 29.25], [-6.38, 12.98, 28.86], [-7.92, 11.38, 28.48], [-5.7, 16.34, 26.63], [-3.46, 14.52, 26.65], [-7.88, 11.37, 24.77], [-6.36, 12.94, 24.4], [-4.85, 14.56, 24.12], [-7.03, 9.57, 22.24], [-3.42, 16.08, 22.3], [-7.76, 14.76, 33.64], [-6.31, 16.37, 33.41], [-4.73, 17.97, 32.96], [-6.92, 13.02, 31.08], [-9.15, 14.84, 31.13], [-4.67, 17.96, 29.25], [-6.2, 16.36, 28.86], [-7.74, 14.76, 28.48], [5.17, 5.54, 26.6], [-9.25, 13.14, 26.62], [-7.75, 14.72, 24.73], [-6.23, 16.35, 24.41], [-4.67, 17.95, 24.05], [-6.63, 12.83, 22.08], [-9.09, 14.68, 22.21]], "relaxed_positions_A": [[-4.72, 8.7, 6.68], [-2.22, 11.49, 7.25], [-5.85, 13.77, 7.6], [-4.68, 11.0, 8.4], [-3.43, 13.21, 9.01], [-2.27, 10.4, 9.74], [-5.9, 12.63, 10.01], [-4.74, 9.87, 10.99], [-3.48, 12.04, 11.3], [-5.87, 13.97, 12.2], [-5.85, 11.45, 12.53], [-3.47, 13.36, 13.46], [-3.54, 10.86, 13.74], [-5.91, 12.77, 14.67], [-5.89, 10.25, 14.99], [-3.53, 12.17, 15.93], [-3.49, 9.63, 16.19], [-5.84, 11.54, 17.19], [-4.73, 13.81, 17.52], [-3.49, 10.98, 18.21], [-2.31, 13.21, 18.97], [-5.76, 10.35, 19.67], [-4.84, 12.69, 19.83], [-3.34, 10.86, 20.56], [-3.52, 13.43, 6.68], [-6.98, 11.49, 7.25], [-4.65, 18.5, 7.6], [-3.48, 15.72, 8.4], [-8.19, 13.21, 9.01], [-7.03, 10.4, 9.74], [-4.7, 17.36, 10.01], [-3.54, 14.6, 10.99], [-8.24, 12.04, 11.3], [-4.67, 18.7, 12.2], [-4.65, 16.18, 12.53], [-8.23, 13.36, 13.46], [-2.34, 15.59, 13.74], [-4.71, 17.5, 14.67], [-4.69, 14.98, 14.99], [-8.28, 12.15, 15.92], [-2.27, 14.34, 16.19], [-4.73, 16.32, 17.21], [-9.52, 13.75, 17.47], [-2.48, 15.66, 18.15], [-7.11, 13.13, 18.66], [-4.75, 15.2, 19.83], [-4.72, 17.8, 21.04], [-8.06, 11.21, 20.33], [-1.16, 3.97, 6.68], [1.33, 6.76, 7.25], [-2.3, 9.04, 7.6], [-1.12, 6.27, 8.4], [0.12, 8.48, 9.01], [1.29, 5.67, 9.74], [-2.34, 7.9, 10.01], [-1.18, 5.14, 10.99], [0.07, 7.31, 11.3], [-2.32, 9.24, 12.2], [-2.3, 6.72, 12.53], [0.08, 8.63, 13.46], [0.02, 6.13, 13.74], [-2.36, 8.04, 14.67], [-2.34, 5.52, 14.99], [0.04, 7.44, 15.9], [0.04, 4.92, 16.21], [-2.33, 6.86, 17.19], [-1.16, 9.09, 17.35], [0.05, 6.25, 18.29], [1.22, 8.47, 18.71], [-2.38, 5.64, 19.62], [-1.14, 7.84, 19.59], [0.02, 5.84, 20.84], [0.04, 8.7, 6.68], [-3.42, 6.76, 7.25], [-1.1, 13.77, 7.6], [0.08, 11.0, 8.4], [-4.63, 8.48, 9.01], [-3.47, 5.67, 9.74], [-1.14, 12.63, 10.01], [0.02, 9.87, 10.99], [-4.68, 7.31, 11.3], [-1.12, 13.97, 12.2], [-1.1, 11.45, 12.53], [-4.67, 8.63, 13.46], [1.22, 10.86, 13.74], [-1.16, 12.77, 14.67], [-1.14, 10.25, 14.99], [-4.72, 7.44, 15.94], [1.28, 9.66, 16.26], [-1.09, 11.63, 17.18], [-5.9, 9.04, 17.52], [1.21, 11.0, 18.43], [-3.53, 8.51, 18.86], [-1.11, 10.33, 19.47], [-5.96, 7.86, 20.13], [0.39, 9.29, 21.21], [-8.28, 13.43, 6.68], [-5.78, 16.22, 7.25], [1.26, 4.31, 7.6], [-8.23, 15.72, 8.4], [3.68, 3.76, 9.01], [-5.83, 15.13, 9.74], [1.22, 3.17, 10.01], [-8.3, 14.6, 10.99], [-7.04, 16.77, 11.3], [1.24, 4.51, 12.2], [1.26, 1.99, 12.53], [3.64, 3.9, 13.46], [-7.09, 15.59, 13.74], [1.2, 3.32, 14.67], [-9.45, 14.98, 14.99], [-7.09, 16.9, 15.92], [-7.06, 14.37, 16.24], [1.19, 2.14, 17.21], [2.36, 4.35, 17.43], [-7.15, 15.73, 18.28], [-5.93, 17.93, 18.79], [1.06, 0.88, 19.56], [2.4, 3.13, 19.87], [-7.27, 14.75, 20.46], [3.59, 3.97, 6.68], [0.13, 2.03, 7.25], [2.46, 9.04, 7.6], [3.64, 6.27, 8.4], [-1.08, 3.76, 9.01], [0.09, 0.94, 9.74], [2.42, 7.9, 10.01], [3.57, 5.14, 10.99], [-1.13, 2.58, 11.3], [2.44, 9.24, 12.2], [2.46, 6.72, 12.53], [-1.12, 3.9, 13.46], [4.78, 6.13, 13.74], [2.4, 8.04, 14.67], [2.42, 5.52, 14.99], [-1.18, 2.71, 15.93], [4.81, 4.94, 16.27], [2.47, 6.85, 17.17], [-2.36, 4.34, 17.48], [4.68, 6.27, 18.49], [-0.01, 3.8, 18.93], [2.28, 5.65, 19.61], [3.5, 7.83, 19.99], [0.19, 2.52, 21.25], [3.08, 3.95, 33.71], [4.54, 5.56, 33.47], [0.15, 2.43, 33.02], [-6.75, 16.4, 31.15], [1.69, 4.04, 31.2], [0.22, 2.43, 29.31], [4.64, 5.55, 28.93], [3.1, 3.95, 28.54], [-0.62, 4.17, 26.68], [1.61, 2.34, 26.67], [3.11, 3.97, 24.8], [4.65, 5.57, 24.39], [0.3, 2.44, 24.02], [-6.76, 16.47, 22.27], [1.72, 4.29, 22.15], [3.26, 7.33, 33.71], [-1.24, 4.21, 33.47], [0.33, 5.81, 33.02], [4.1, 5.59, 31.15], [1.87, 7.41, 31.2], [0.4, 5.81, 29.31], [-1.14, 4.2, 28.93], [3.28, 7.33, 28.54], [-0.46, 7.56, 26.68], [1.78, 5.74, 26.67], [3.28, 7.32, 24.72], [-1.13, 4.21, 24.48], [0.39, 5.87, 24.09], [4.25, 5.59, 22.07], [1.88, 7.32, 21.96], [-2.52, 5.98, 33.71], [-1.07, 7.59, 33.47], [0.51, 9.19, 33.02], [-1.68, 4.24, 31.15], [-3.91, 6.06, 31.2], [0.58, 9.18, 29.31], [-0.96, 7.58, 28.93], [-2.5, 5.98, 28.54], [-0.26, 10.91, 26.7], [1.95, 9.07, 26.67], [-2.51, 5.97, 24.83], [-0.98, 7.61, 24.44], [0.6, 9.19, 23.96], [-1.58, 4.27, 22.27], [-3.88, 6.17, 22.17], [-2.16, 12.73, 33.71], [-6.67, 9.61, 33.47], [-5.09, 11.22, 33.02], [-1.33, 10.99, 31.15], [-3.55, 12.82, 31.2], [-5.02, 11.21, 29.31], [-6.56, 9.61, 28.93], [-2.14, 12.73, 28.54], [-5.86, 12.94, 26.68], [-3.66, 11.12, 26.68], [-2.17, 12.73, 24.83], [-6.56, 9.6, 24.5], [-4.94, 11.15, 23.93], [-1.32, 11.17, 22.27], [-3.62, 13.09, 22.03], [-2.34, 9.35, 33.71], [-0.89, 10.96, 33.47], [-5.27, 7.84, 33.02], [-1.5, 7.62, 31.15], [-3.73, 9.44, 31.2], [-5.2, 7.83, 29.31], [-0.78, 10.96, 28.93], [-2.32, 9.36, 28.54], [-6.04, 9.57, 26.7], [-3.81, 7.75, 26.71], [-2.32, 9.37, 24.8], [-0.79, 10.96, 24.49], [-5.19, 7.82, 24.19], [-1.59, 7.66, 22.23], [-4.24, 8.94, 21.82], [-7.94, 11.38, 33.71], [-6.49, 12.99, 33.47], [-4.92, 14.59, 33.02], [-7.11, 9.64, 31.15], [-3.37, 16.2, 31.2], [-4.85, 14.59, 29.31], [-6.38, 12.99, 28.93], [-7.92, 11.38, 28.54], [-5.71, 16.33, 26.69], [-3.47, 14.51, 26.7], [-7.88, 11.37, 24.81], [-6.38, 12.95, 24.43], [-4.85, 14.56, 24.16], [-7.06, 9.59, 22.29], [-3.44, 16.08, 22.34], [-7.76, 14.76, 33.71], [-6.31, 16.37, 33.47], [-4.74, 17.97, 33.02], [-6.93, 13.02, 31.15], [-9.15, 14.85, 31.2], [-4.67, 17.97, 29.31], [-6.21, 16.36, 28.93], [-7.74, 14.76, 28.54], [5.15, 5.53, 26.67], [-9.26, 13.15, 26.68], [-7.75, 14.72, 24.77], [-6.23, 16.36, 24.48], [-4.67, 17.96, 24.1], [-6.64, 12.83, 22.1], [-9.11, 14.67, 22.24]], "largest_force_eV_per_A": 0.077}, "notes_on_the_results": {"warnings": ["The joined cell has rearranged, moving an atom of Si in TiSi₂ by 2.6 Å, and another search could end elsewhere.", "The crystals have begun to react or mix, and the values include that. These atoms have lost at least half of their shortest bonds to their own crystal, and are bonded to the other: 1 Si of TiSi₂ (from Si to Al)."]}, "run_times": ["structure search with the learned potential PET-MAD and D3 (249 atoms): 869 s on 16 vCPUs (AMD EPYC).", "r²SCAN+rVV10 relaxation of a slab in our DFT code, 5 runs (105 to 249 atoms): 104 to 695 s each on 16 vCPUs (AMD EPYC, Intel Xeon).", "r²SCAN+rVV10 single point of a slab in our DFT code, 5 runs (105 to 249 atoms): 45 to 450 s each on 16 vCPUs (AMD EPYC)."]}